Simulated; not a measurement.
{"formula": "BaLaCrTiO6", "space_group": "Pmma", "property": "band gap", "method": {"name": "HSE06, without phonons or spin–orbit coupling", "program": "dft", "known_error": "In our tests on 44 magnetic insulators of 3d metals, HSE06 missed the measured gap, mostly an edge of absorption, by 0.7 eV on average, and was usually too wide."}, "notes": ["Whether the gap is direct is judged in the zone of the magnetic cell, which is twice as large as the crystal's primitive cell and folds its bands.", "The remaining notes are on the crystal's structure and ground state.", "r²SCAN+U can choose the wrong magnetic order, or give one to a crystal that really has none."], "structure": {"cell": {"a": 5.591, "b": 3.937, "c": 22.189}, "sites": [["Ba", "2e", 0.25, 0, 0.064], ["Ba", "2e", 0.25, 0, 0.8072], ["La", "2e", 0.25, 0, 0.3188], ["La", "2e", 0.25, 0, 0.5617], ["Cr", "2f", 0.25, 0.5, 0.4392], ["Cr", "2f", 0.25, 0.5, 0.6831], ["Ti", "2f", 0.25, 0.5, 0.1929], ["Ti", "2f", 0.25, 0.5, 0.9357], ["O", "2b", 0, 0.5, 0], ["O", "2d", 0, 0.5, 0.5], ["O", "2e", 0.25, 0, 0.1953], ["O", "2e", 0.25, 0, 0.4382], ["O", "2e", 0.25, 0, 0.6783], ["O", "2e", 0.25, 0, 0.9357], ["O", "4j", 0.0001, 0.5, 0.3778], ["O", "4j", 0.0006, 0.5, 0.8717], ["O", "4j", 0.0134, 0.5, 0.2566]], "relaxed_in": "r²SCAN+U (U = 1 eV on Cr and 1.4 eV on Ti)", "starting_structure": "a calculated one from the Materials Project"}, "values": {"band_gap_eV": 2.48, "gap_type": "indirect, but nearly direct", "least_direct_gap_eV": 2.49, "sizes_of_the_largest_moments_within_atomic_spheres_μB": {"Cr": 2.37}}, "ground_state": {"method": "r²SCAN+U", "program": "dft", "energy_above_hull_meV_per_atom": 22, "band_gap_eV": 1.45, "magnetic_order": "antiferromagnetic"}, "run_times": {"this_property": ["HSE06 single point with band energies (80 atoms, 9 k-points, bands at 2 k-points, spin-polarised): 6.1 min on 32 vCPUs (Intel Xeon)."]}}